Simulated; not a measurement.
{"formula": "K2OsBr6", "space_group": "C2/m", "property": "a calculation that gave no result", "of": {"calculation": "magnetocrystalline anisotropy", "settings": {"functional": "r2SCAN", "self-consistent": false}}, "method": {"name": "magnetocrystalline anisotropy, for the crystal as relaxed in r²SCAN+rVV10", "program": "dft"}, "notes": ["The remaining notes are on the crystal's structure and ground state.", "Without a U, the gap in r²SCAN+rVV10 of a compound with moments on an open d shell can be several times too narrow.", "The magnetic orders were compared without spin–orbit coupling, which is strong on Os, and can change which is lowest.", "r²SCAN+rVV10 can choose the wrong magnetic order, or give one to a crystal that really has none."], "caution": "The crystal's structure or ground state is in some doubt; see the notes after the results.", "structure": {"cell": {"a": 12.057, "b": 7.379, "c": 7.605, "beta": 128.09}, "sites": [["K", "4i", 0.2485, 0, 0.7353], ["Os", "2a", 0, 0, 0], ["Br", "4i", 0.2559, 0, 0.303], ["Br", "8j", 0.03, 0.2386, 0.798]], "relaxed_in": "r²SCAN+rVV10", "starting_structure": "a calculated one from the Open Quantum Materials Database"}, "ground_state": {"method": "r²SCAN+rVV10", "program": "dft", "energy_above_hull_meV_per_atom": 0, "magnetic_order": "antiferromagnetic"}, "notes_on_the_results": {"notes": ["The anisotropy is not settled, since second variation couldn't be solved, and self-consistent runs alone aren't made for an order of so low a symmetry. The finest k-mesh has 36 points, with a smearing of 0.05 eV.", "The remaining notes are on the crystal's structure and ground state.", "By the formula's charges, its Os has four 5d electrons, and in an octahedron spin–orbit coupling usually leaves such an ion with no moment (J = 0). So the real crystal may well have no moments on Os, and no order of them. In our tests K₂OsBr₆ and Ba₂YIrO₆ kept their moments even with the coupling, though both are really non-magnetic (Warzanowski et al., doi:10.1103/PhysRevB.108.125120, 2023; and Hammerath et al., arXiv:1707.06027, 2017)."]}, "run_times": {"this_calculation": ["r²SCAN single point with force-theorem magnetic anisotropy, stopped by an error (18 atoms, 36 k-points, spin-polarised): 87 s on 16 vCPUs (Intel Xeon).", "r²SCAN single point (18 atoms, 36 k-points, spin-polarised): 28 s on 16 vCPUs (Intel Xeon).", "pymatgen, Ewald sums of magnetic dipoles: 2 s on 4 vCPUs (AMD EPYC).", "Together these used 31 vCPU-minutes."]}}